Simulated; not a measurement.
{"material": "CdSe/Al₀.₃₁₂₅Ga₀.₆₈₇₅Sb on GaSb(110)", "family": "junctions between semiconductors of different families", "design": {"substrate": "GaSb", "face": "110", "first": "CdSe", "second": "Al0.3125Ga0.6875Sb"}, "junction": "CdSe/Al₀.₃₁₂₅Ga₀.₆₈₇₅Sb on GaSb(110)", "substrate": "GaSb", "face": "110", "method": "VASP. Each layer is strained to the substrate's lattice and relaxed in r²SCAN+rVV10. Its band edges are HSE06's, plus the shift that spin–orbit coupling gives the valence edge in r²SCAN. A superlattice of the two, relaxed in r²SCAN, lines them up. An alloy's conduction edge is the centre of its lowest unfolded valley. Its valence edge comes from the centre of its cell's three top levels, split again by the standard three-band formula, with its parents' calculated splitting under this strain and the cell's own strength of spin–orbit coupling.", "check_against_measurements": {"summary": "Against 14 measured junctions between families, the barrier for holes missed by 0.38 eV on average and by up to 0.75. Ten have germanium or its tin alloy as one side, six of them from one laboratory, and all ten steps came out too large in size. Only two join a III–V to a II–VI, and both came out about 0.2 eV too small. The other two, with silicon and copper chloride, came out 0.6 eV too small, and silicon-rich layers were left out of these rules after that was seen. Ten were measured on (001), where the offset depends on the interface's make-up, and all were calculated on (110). Barriers for electrons missed by 0.34 on average, their changes were no better than predicting none, and the gaps weren't scored.", "properties": {"barrier for holes": {"bar": "missed, with values 0.38 eV off on average against a bar of 0.34, though its error in a change is 0.17 where predicting no change has 0.49", "least_change_taken_as_resolved": "0.65 eV"}}, "failed": {"barrier for electrons": "an error in a change of 0.34 eV, against a bar of 0.17 and 0.33 for predicting no change"}}, "limits": "The atoms are at rest and the interfaces abrupt. Each layer is taken as coherent and uniform, whether or not it could be grown so. This method's gaps are mostly too small, by up to about 0.3 eV in cubic III–V compounds, 0.5 in cubic II–VI ones and 0.9 in ZnO, so it can close a narrow gap that is really open. Real interfaces between families mix and dope each other, which is left out. Against the centre of the top levels in cells of 256 atoms, in r²SCAN without spin–orbit coupling, an alloy's valence edge was mostly within 0.04 eV, but up to 0.12 too low in alloys of very unlike anions, whose highest, partly localised level lay up to 0.18 above it. The small cell also mixes the valleys, so the conduction edge can lie 0.3 eV above the cell's lowest level, and is then uncertain by about 0.1.", "definition": "A barrier is the step in energy that a carrier meets in passing from the first layer into the second, as the mean of the superlattice's two interfaces. For electrons it is the second layer's conduction edge less the first's, and for holes the first layer's valence edge less the second's.", "barriers_eV": {"HSE06": {"electrons": 1.001, "holes": -1.311}, "HSE06 with spin–orbit coupling": {"electrons": 1.001, "holes": -1.407}}, "alignment_as_calculated": "of type III (a broken gap), with electrons in the first layer and holes in the second, whose edges overlap by 0.02 eV (within the method's error of touching)", "first_layer": {"material": "CdSe", "cell": "four atoms", "unstrained_a_by_Vegards_law_A": 6.115, "mean_strain_in_plane_percent": -0.1, "strain_along_growth_axis_percent": 0.06, "mean_tensile_stress_in_plane_GPa": -0.1, "mean_bond_lengths_A": {"Cd–Se": 2.647}, "band_gap_eV": {"HSE06": 1.505, "HSE06 with spin–orbit coupling": 1.389}, "HSE06_valleys_above_conduction_edge_eV": {"Γ": [0.0], "L": [1.85, 1.85, 1.85, 1.85], "X": [2.47, 2.47, 2.47], "Δ": [2.58, 2.58, 2.57]}, "r2SCAN_splitting_of_top_two_valence_bands_eV": 0.003, "structure_before_relaxing": {"cell_A": [[4.32, 0.0, 0.0], [0.0, 6.109, 0.0], [0.0, 0.0, 4.327]], "symbols": ["Cd", "Se", "Cd", "Se"], "positions_A": [[0.0, 0.0, 1.082], [0.0, 1.527, 3.245], [2.16, 3.054, 3.245], [2.16, 4.582, 1.082]]}, "structure_after_relaxing": {"cell_A": [[4.32, 0.0, 0.0], [0.0, 6.109, 0.0], [0.0, 0.0, 4.327]], "symbols": ["Cd", "Se", "Cd", "Se"], "positions_A": [[0.0, 0.0, 1.082], [0.0, 1.527, 3.245], [2.16, 3.054, 3.245], [2.16, 4.582, 1.082]]}}, "second_layer": {"material": "Al0.3125Ga0.6875Sb", "cell": "one special quasirandom structure of 32 atoms", "unstrained_a_by_Vegards_law_A": 6.126, "mean_strain_in_plane_percent": -0.28, "strain_along_growth_axis_percent": 0.2, "mean_tensile_stress_in_plane_GPa": -0.4, "mean_bond_lengths_A": {"Al–Sb": 2.659, "Ga–Sb": 2.645}, "band_gap_eV": {"HSE06": 1.195, "HSE06 with spin–orbit coupling": 0.983}, "HSE06_valleys_above_conduction_edge_eV": {"Γ": [0.0], "L": [0.07, 0.07, 0.01, 0.01], "Δ": [0.25, 0.25, 0.23], "X": [0.34, 0.34, 0.32]}, "splitting_of_top_two_valence_bands_from_its_parents_under_this_strain_eV": 0.023, "small_cells_own_highest_level_above_the_valence_edge_eV": -0.001, "structure_before_relaxing": {"cell_A": [[8.639, 0.0, 0.0], [0.0, 12.218, 0.0], [0.0, 0.0, 8.678]], "symbols": ["Al", "Sb", "Ga", "Sb", "Al", "Sb", "Al", "Sb", "Ga", "Sb", "Al", "Sb", "Ga", "Sb", "Ga", "Sb", "Al", "Sb", "Ga", "Sb", "Ga", "Sb", "Ga", "Sb", "Ga", "Sb", "Ga", "Sb", "Ga", "Sb", "Ga", "Sb"], "positions_A": [[0.0, 0.0, 1.085], [0.0, 1.527, 3.254], [2.16, 3.054, 3.254], [2.16, 4.582, 1.085], [0.0, 0.0, 5.424], [0.0, 1.527, 7.593], [2.16, 3.054, 7.593], [2.16, 4.582, 5.424], [0.0, 6.109, 1.085], [0.0, 7.636, 3.254], [2.16, 9.164, 3.254], [2.16, 10.691, 1.085], [0.0, 6.109, 5.424], [0.0, 7.636, 7.593], [2.16, 9.164, 7.593], [2.16, 10.691, 5.424], [4.32, 0.0, 1.085], [4.32, 1.527, 3.254], [6.48, 3.054, 3.254], [6.48, 4.582, 1.085], [4.32, 0.0, 5.424], [4.32, 1.527, 7.593], [6.48, 3.054, 7.593], [6.48, 4.582, 5.424], [4.32, 6.109, 1.085], [4.32, 7.636, 3.254], [6.48, 9.164, 3.254], [6.48, 10.691, 1.085], [4.32, 6.109, 5.424], [4.32, 7.636, 7.593], [6.48, 9.164, 7.593], [6.48, 10.691, 5.424]]}, "structure_after_relaxing": {"cell_A": [[8.639, 0.0, 0.0], [0.0, 12.218, 0.0], [0.0, 0.0, 8.681]], "symbols": ["Al", "Sb", "Ga", "Sb", "Al", "Sb", "Al", "Sb", "Ga", "Sb", "Al", "Sb", "Ga", "Sb", "Ga", "Sb", "Al", "Sb", "Ga", "Sb", "Ga", "Sb", "Ga", "Sb", "Ga", "Sb", "Ga", "Sb", "Ga", "Sb", "Ga", "Sb"], "positions_A": [[-0.005, 0.002, 1.083], [0.0, 1.542, 3.254], [2.163, 3.07, 3.257], [2.162, 4.591, 1.093], [-0.004, 0.006, 5.426], [-0.012, 1.537, 7.596], [2.161, 3.067, 7.592], [2.16, 4.595, 5.417], [-0.004, 6.111, 1.09], [-0.01, 7.627, 3.26], [2.163, 9.158, 3.257], [2.16, 10.68, 1.075], [-0.005, 6.111, 5.427], [-0.0, 7.63, 7.596], [2.163, 9.154, 7.592], [2.168, 10.69, 5.434], [4.325, -0.002, 1.083], [4.32, 1.532, 3.264], [6.477, 3.068, 3.257], [6.477, 4.581, 1.082], [4.326, 0.002, 5.427], [4.33, 1.529, 7.588], [6.476, 3.068, 7.591], [6.48, 4.584, 5.426], [4.324, 6.111, 1.089], [4.329, 7.623, 3.258], [6.476, 9.151, 3.258], [6.48, 10.667, 1.087], [4.324, 6.111, 5.427], [4.32, 7.626, 7.598], [6.476, 9.153, 7.592], [6.472, 10.677, 5.423]]}}, "superlattice_before_relaxing": {"cell_A": [[8.639, 0.0, 0.0], [0.0, 12.218, 0.0], [0.0, 0.0, 34.668]], "symbols": ["Cd", "Se", "Cd", "Se", "Cd", "Se", "Cd", "Se", "Cd", "Se", "Cd", "Se", "Cd", "Se", "Cd", "Se", "Cd", "Se", "Cd", "Se", "Cd", "Se", "Cd", "Se", "Cd", "Se", "Cd", "Se", "Cd", "Se", "Cd", "Se", "Cd", "Se", "Cd", "Se", "Cd", "Se", "Cd", "Se", "Cd", "Se", "Cd", "Se", "Cd", "Se", "Cd", "Se", "Cd", "Se", "Cd", "Se", "Cd", "Se", "Cd", "Se", "Cd", "Se", "Cd", "Se", "Cd", "Se", "Cd", "Se", "Al", "Sb", "Ga", "Sb", "Al", "Sb", "Al", "Sb", "Ga", "Sb", "Al", "Sb", "Ga", "Sb", "Ga", "Sb", "Al", "Sb", "Ga", "Sb", "Ga", "Sb", "Ga", "Sb", "Ga", "Sb", "Ga", "Sb", "Ga", "Sb", "Ga", "Sb", "Al", "Sb", "Ga", "Sb", "Al", "Sb", "Al", "Sb", "Ga", "Sb", "Al", "Sb", "Ga", "Sb", "Ga", "Sb", "Al", "Sb", "Ga", "Sb", "Ga", "Sb", "Ga", "Sb", "Ga", "Sb", "Ga", "Sb", "Ga", "Sb", "Ga", "Sb"], "positions_A": [[0.0, -0.0, 1.082], [0.0, 1.527, 3.245], [2.16, 3.054, 3.245], [2.16, 4.582, 1.082], [0.0, -0.0, 5.408], [0.0, 1.527, 7.571], [2.16, 3.054, 7.571], [2.16, 4.582, 5.408], [0.0, -0.0, 9.735], [0.0, 1.527, 11.898], [2.16, 3.054, 11.898], [2.16, 4.582, 9.735], [0.0, -0.0, 14.061], [0.0, 1.527, 16.224], [2.16, 3.054, 16.224], [2.16, 4.582, 14.061], [0.0, 6.109, 1.082], [0.0, 7.636, 3.245], [2.16, 9.164, 3.245], [2.16, 10.691, 1.082], [0.0, 6.109, 5.408], [0.0, 7.636, 7.571], [2.16, 9.164, 7.571], [2.16, 10.691, 5.408], [0.0, 6.109, 9.735], [0.0, 7.636, 11.898], [2.16, 9.164, 11.898], [2.16, 10.691, 9.735], [0.0, 6.109, 14.061], [0.0, 7.636, 16.224], [2.16, 9.164, 16.224], [2.16, 10.691, 14.061], [4.32, -0.0, 1.082], [4.32, 1.527, 3.245], [6.48, 3.054, 3.245], [6.48, 4.582, 1.082], [4.32, -0.0, 5.408], [4.32, 1.527, 7.571], [6.48, 3.054, 7.571], [6.48, 4.582, 5.408], [4.32, -0.0, 9.735], [4.32, 1.527, 11.898], [6.48, 3.054, 11.898], [6.48, 4.582, 9.735], [4.32, -0.0, 14.061], [4.32, 1.527, 16.224], [6.48, 3.054, 16.224], [6.48, 4.582, 14.061], [4.32, 6.109, 1.082], [4.32, 7.636, 3.245], [6.48, 9.164, 3.245], [6.48, 10.691, 1.082], [4.32, 6.109, 5.408], [4.32, 7.636, 7.571], [6.48, 9.164, 7.571], [6.48, 10.691, 5.408], [4.32, 6.109, 9.735], [4.32, 7.636, 11.898], [6.48, 9.164, 11.898], [6.48, 10.691, 9.735], [4.32, 6.109, 14.061], [4.32, 7.636, 16.224], [6.48, 9.164, 16.224], [6.48, 10.691, 14.061], [8.634, 0.002, 18.389], [0.0, 1.542, 20.56], [2.163, 3.07, 20.563], [2.162, 4.591, 18.399], [8.635, 0.006, 22.732], [8.627, 1.537, 24.902], [2.161, 3.067, 24.898], [2.16, 4.595, 22.723], [8.635, 6.111, 18.396], [8.629, 7.627, 20.567], [2.163, 9.158, 20.563], [2.16, 10.68, 18.381], [8.635, 6.111, 22.733], [8.639, 7.63, 24.902], [2.163, 9.154, 24.898], [2.168, 10.69, 22.74], [4.325, 12.216, 18.389], [4.32, 1.532, 20.57], [6.477, 3.068, 20.563], [6.477, 4.581, 18.388], [4.326, 0.002, 22.733], [4.33, 1.529, 24.894], [6.476, 3.068, 24.897], [6.48, 4.584, 22.732], [4.324, 6.111, 18.395], [4.329, 7.623, 20.564], [6.476, 9.151, 20.564], [6.48, 10.667, 18.393], [4.324, 6.111, 22.733], [4.32, 7.626, 24.904], [6.476, 9.153, 24.899], [6.472, 10.677, 22.729], [8.634, 0.002, 27.07], [0.0, 1.542, 29.241], [2.163, 3.07, 29.244], [2.162, 4.591, 27.08], [8.635, 0.006, 31.413], [8.627, 1.537, 33.583], [2.161, 3.067, 33.58], [2.16, 4.595, 31.404], [8.635, 6.111, 27.077], [8.629, 7.627, 29.248], [2.163, 9.158, 29.244], [2.16, 10.68, 27.062], [8.635, 6.111, 31.414], [8.639, 7.63, 33.583], [2.163, 9.154, 33.579], [2.168, 10.69, 31.421], [4.325, 12.216, 27.071], [4.32, 1.532, 29.251], [6.477, 3.068, 29.244], [6.477, 4.581, 27.069], [4.326, 0.002, 31.415], [4.33, 1.529, 33.575], [6.476, 3.068, 33.578], [6.48, 4.584, 31.414], [4.324, 6.111, 27.077], [4.329, 7.623, 29.245], [6.476, 9.151, 29.245], [6.48, 10.667, 27.074], [4.324, 6.111, 31.414], [4.32, 7.626, 33.585], [6.476, 9.153, 33.58], [6.472, 10.677, 31.41]]}, "superlattice_after_relaxing": {"cell_A": [[8.639, 0.0, 0.0], [0.0, 12.218, 0.0], [0.0, 0.0, 34.668]], "symbols": ["Cd", "Se", "Cd", "Se", "Cd", "Se", "Cd", "Se", "Cd", "Se", "Cd", "Se", "Cd", "Se", "Cd", "Se", "Cd", "Se", "Cd", "Se", "Cd", "Se", "Cd", "Se", "Cd", "Se", "Cd", "Se", "Cd", "Se", "Cd", "Se", "Cd", "Se", "Cd", "Se", "Cd", "Se", "Cd", "Se", "Cd", "Se", "Cd", "Se", "Cd", "Se", "Cd", "Se", "Cd", "Se", "Cd", "Se", "Cd", "Se", "Cd", "Se", "Cd", "Se", "Cd", "Se", "Cd", "Se", "Cd", "Se", "Al", "Sb", "Ga", "Sb", "Al", "Sb", "Al", "Sb", "Ga", "Sb", "Al", "Sb", "Ga", "Sb", "Ga", "Sb", "Al", "Sb", "Ga", "Sb", "Ga", "Sb", "Ga", "Sb", "Ga", "Sb", "Ga", "Sb", "Ga", "Sb", "Ga", "Sb", "Al", "Sb", "Ga", "Sb", "Al", "Sb", "Al", "Sb", "Ga", "Sb", "Al", "Sb", "Ga", "Sb", "Ga", "Sb", "Al", "Sb", "Ga", "Sb", "Ga", "Sb", "Ga", "Sb", "Ga", "Sb", "Ga", "Sb", "Ga", "Sb", "Ga", "Sb"], "positions_A": [[-0.005, -0.099, 1.004], [-0.002, 1.307, 3.267], [2.16, 2.82, 3.221], [2.162, 4.439, 1.062], [0.001, -0.209, 5.435], [0.001, 1.323, 7.59], [2.161, 2.857, 7.547], [2.161, 4.37, 5.373], [0.002, -0.199, 9.758], [0.002, 1.315, 11.933], [2.162, 2.849, 11.873], [2.162, 4.377, 9.718], [0.001, -0.237, 14.081], [-0.002, 1.372, 16.244], [2.16, 2.986, 16.305], [2.161, 4.37, 14.038], [-0.022, 6.032, 1.002], [0.001, 7.423, 3.268], [2.16, 8.951, 3.195], [2.16, 10.526, 1.03], [-0.0, 5.902, 5.433], [0.002, 7.43, 7.591], [2.162, 8.966, 7.543], [2.161, 10.477, 5.369], [0.002, 5.911, 9.762], [0.002, 7.422, 11.938], [2.162, 8.955, 11.871], [2.162, 10.485, 9.716], [0.002, 5.899, 14.113], [0.0, 7.467, 16.282], [2.16, 9.066, 16.317], [2.161, 10.465, 14.045], [4.327, -0.101, 1.0], [4.324, 1.307, 3.263], [6.481, 2.836, 3.199], [6.477, 4.416, 1.034], [4.321, -0.208, 5.433], [4.321, 1.322, 7.589], [6.481, 2.857, 7.545], [6.481, 4.367, 5.37], [4.322, -0.199, 9.758], [4.322, 1.314, 11.934], [6.481, 2.849, 11.872], [6.482, 4.376, 9.716], [4.321, -0.236, 14.084], [4.322, 1.372, 16.249], [6.48, 2.988, 16.301], [6.481, 4.372, 14.036], [4.341, 6.032, 1.012], [4.32, 7.426, 3.273], [6.482, 8.95, 3.198], [6.48, 10.518, 1.027], [4.323, 5.902, 5.435], [4.321, 7.43, 7.592], [6.481, 8.966, 7.545], [6.481, 10.477, 5.371], [4.322, 5.911, 9.762], [4.321, 7.422, 11.937], [6.481, 8.955, 11.874], [6.482, 10.484, 9.718], [4.32, 5.898, 14.112], [4.32, 7.47, 16.279], [6.481, 9.066, 16.32], [6.481, 10.465, 14.047], [8.637, 0.159, 18.349], [-0.0, 1.736, 20.512], [2.163, 3.263, 20.614], [2.161, 4.733, 18.436], [8.634, 0.206, 22.697], [8.626, 1.736, 24.875], [2.159, 3.265, 24.928], [2.158, 4.796, 22.758], [8.636, 6.227, 18.434], [8.63, 7.843, 20.538], [2.161, 9.379, 20.586], [2.159, 10.866, 18.408], [8.635, 6.316, 22.706], [8.638, 7.833, 24.88], [2.162, 9.357, 24.922], [2.165, 10.89, 22.768], [4.322, 12.375, 18.356], [4.319, 1.728, 20.529], [6.476, 3.26, 20.618], [6.478, 4.727, 18.436], [4.324, 0.198, 22.7], [4.326, 1.727, 24.869], [6.473, 3.266, 24.924], [6.479, 4.788, 22.766], [4.322, 6.228, 18.428], [4.325, 7.838, 20.534], [6.474, 9.371, 20.59], [6.479, 10.854, 18.419], [4.322, 6.314, 22.704], [4.318, 7.829, 24.882], [6.474, 9.356, 24.923], [6.473, 10.878, 22.757], [8.633, 0.204, 27.046], [-0.0, 1.74, 29.216], [2.161, 3.268, 29.286], [2.161, 4.788, 27.11], [8.64, 0.221, 31.392], [8.645, 1.697, 33.576], [2.161, 3.225, 33.628], [2.159, 4.788, 31.456], [8.634, 6.309, 27.046], [8.629, 7.825, 29.213], [2.16, 9.358, 29.267], [2.158, 10.884, 27.084], [8.639, 6.314, 31.371], [8.637, 7.792, 33.544], [2.164, 9.285, 33.55], [2.167, 10.898, 31.446], [4.324, 12.417, 27.046], [4.318, 1.734, 29.221], [6.476, 3.265, 29.275], [6.477, 4.778, 27.093], [4.32, 0.216, 31.382], [4.31, 1.683, 33.562], [6.473, 3.168, 33.553], [6.479, 4.787, 31.446], [4.323, 6.308, 27.047], [4.326, 7.823, 29.212], [6.475, 9.351, 29.27], [6.479, 10.871, 27.096], [4.319, 6.313, 31.372], [4.32, 7.784, 33.55], [6.474, 9.287, 33.538], [6.472, 10.897, 31.43]]}, "run_times": ["r²SCAN+rVV10 relaxation of a strained layer in VASP, 2 runs (4 to 32 atoms): 61 to 1,128 s each on 16 vCPUs (AMD EPYC, Intel Xeon).", "r²SCAN and HSE06 levels of a strained layer in VASP, 2 runs (4 to 32 atoms): 101 to 1,924 s each on 16 vCPUs (AMD EPYC, Intel Xeon).", "r²SCAN levels of a strained layer, without and with spin–orbit coupling, in VASP, 2 runs (4 to 32 atoms): 48 to 914 s each on 16 vCPUs (AMD EPYC, Intel Xeon).", "r²SCAN relaxation of the superlattice in VASP (128 atoms): 4,935 s on 60 vCPUs (AMD EPYC)."]}